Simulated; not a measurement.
{"formula": "Na2SrP4O12", "space_group": "P4/nbm", "property": "Bader charges", "method": {"name": "r²SCAN, with Bader's analysis of the density", "program": "our DFT code", "known_error": "In our tests on over 100 crystals, our DFT code's and VASP's mean charges of an element differed by 0.01 e in the median, and by about 0.3 e at most, in perchlorates, where our DFT code's match a calculation with all the electrons."}, "notes": ["A Bader charge is not an oxidation state: in a salt it's usually smaller, and in an alloy it also counts how the atoms share the space.", "Our own script averages the atoms' charges, and gives any maximum of the density on a bond between two like atoms of a non-metal or metalloid to those atoms.", "The remaining notes are on the crystal's structure and ground state.", "The gap in r²SCAN is typically 20 to 30% too narrow, by our tests."], "values": {"mean_charges_e": {"Na": 0.9, "Sr": 1.72, "P": 3.86, "O": -1.58}, "mean_basin_volumes_Å3": {"Na": 8.5, "Sr": 16.3, "P": 2.9, "O": 16.2}}, "structure": {"origin_choice": 2, "cell": {"a": 9.846, "c": 4.996}, "sites": [["Na", "4e", 0, 0, 0], ["Sr", "2a", 0.25, 0.25, 0], ["P", "8l", 0.5374, 0.25, 0.5], ["O", "8m", 0.1402, 0.8598, 0.3686], ["O", "16n", 0.0368, 0.1879, 0.272]], "relaxed_in": "r²SCAN", "starting_structure": "a measured one from the Crystallography Open Database"}, "ground_state": {"method": "r²SCAN", "program": "our DFT code", "energy_above_hull_meV_per_atom": 0, "magnetic_order": "none"}, "run_times": {"this_property": ["Our DFT code, r²SCAN single point with Bader charges (38 atoms, 80 k-points): 31 s on 16 vCPUs (AMD EPYC)."]}}